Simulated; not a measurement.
{"step": "Al(N(CH3)2)2(MeCp)* → Al(N(CH3)2)2* + (MeCp)*", "abbreviations": {"MeCp": "methylcyclopentadienyl, C6H7"}, "face": "Al₃Sc(111)", "about": "Part of a network of reactions for the thermal atomic layer deposition of Al3Sc on itself. The slab was cut from the crystal at rev-vdW-DF2's lattice (a = 4.094 Å), and is 7.3 Å thick, with its lowest 50% of atoms held and Al and Sc outermost. In rev-vdW-DF2 it had the lowest surface energy of 9 endings of 5 low-index faces that aren't polar, each in its smallest cell, at chemical potentials midway between those of the film's equilibria with its two neighbouring solids. In rev-vdW-DF2's tests of this slab with Cl, CO and an adatom, a finer k-mesh than the energies' moved an energy of adsorption by up to 0.03 eV (2.3%), a wider cell (where the site was the same) by 0.04 eV (2.8%), and more held layers by 0.11 eV (7.6%), where the percentages are of those energies' mean size.", "method": "Plane-wave PAW DFT in our DFT code. rev-vdW-DF2 made the structures and vibrations, from starts that learned potentials proposed, and r²SCAN+rVV10, optB88-vdW and RPBE are single points on those structures. optB88-vdW is close kin to rev-vdW-DF2, so their agreement shows little, and RPBE has no dispersion, so it binds large fragments too weakly. A star marks what is adsorbed. Each fragment is alone in its cell on a clean face, where a film that grows is crowded and rough. Energies are electronic, with no zero-point energy unless they say so. The slab is Al84Sc28, with its lowest 56 atoms held, in a cell of 2.03 nm² by 25 Å, with a dipole correction. Its k-mesh is 2×2 shifted for structures and 2×2 shifted for energies, which are extrapolated from a Gaussian smearing of 0.2 eV. Each energy had a search for lower electronic states. rev-vdW-DF2's also tested for a magnet, and the other methods have spin only where it found one. Wavenumbers are with the slab held still, so by the reduced mass the stretch of a bond to one of its atoms is too low, by up to about half where that atom is much the lighter. Reactants and products are each at their lowest found, and apart, from runs that aren't among those timed here. Free molecules and solids were relaxed in rev-vdW-DF2 too, in cells and meshes of their own, and each method has one cutoff for them and the slab. Atoms count as bonded within 1.22 times the sum of their covalent radii plus 0.1 Å, and hollows of different stacking aren't told apart.", "search": "The learned potential PET-MAD began 32 scans, and refined the lowest, which it also tried at 24 other places. Another learned potential climbed from 32 copies of the lowest tops. DFT tried 4 of the lowest paths, and a lower one may exist. Moves between sites and conformers are taken to be faster than the step. One calculator jumped between all these structures, which is the likely cause of any warning on its trajectory's energy.", "known_errors": ["Against 15 barriers of small molecules on Ru, Rh, Ir and NiAl, derived from measurements (three are those of functionals that match molecular beams, one of them RPBE), the mean absolute error was 0.41 eV (46% of the mean size) in rev-vdW-DF2, 0.50 (55%) in r²SCAN+rVV10, 0.35 (39%) in optB88-vdW and 0.16 (18%) in RPBE. On average rev-vdW-DF2 put the 7 from the gas 0.56 eV (77%) too low, the 5 splittings on the surface 0.29 eV (31%) too low and the 3 recombinations 0.28 eV (22%) too high. In rev-vdW-DF2, 29 differences between them of over 0.2 eV (0.87 on average) were 58% off, and 86% had the right sign. So rev-vdW-DF2 missed our pass mark (0.2 eV and 25%, with differences under 50% off and 85% right in sign). RPBE met it. Trends between faces are barely tested. No measured case had a halogen, a precursor or a large ligand, or was on Mo or a silicide.", "In all 26 whole reactions that were checked against tabulated enthalpies (of metal halides, carbonyls and RuO₄), all four methods put the way from the gaseous precursor to the film too far uphill, by a mean 1.6 to 1.9 eV a molecule (47% to 57% of the mean size). Their spread doesn't show this error, and how it's shared among the steps is unknown.", "A random 162 steps were searched again on PET-MAD alone, about three times as hard and from another seed. In rev-vdW-DF2 its top was over 0.1 eV lower (about 14% of a typical barrier) in 24, and that much higher in 11. Only 10 of the lower ones were converged saddles that lead to the products, and those were at most 0.5 eV lower.", "As a test of the program alone, VASP made r²SCAN+rVV10 single points on the same structures for 1099 steps of smaller fragments without spin. Its barriers differed from our DFT code's by a mean 0.004 eV (0.6% of their mean size), and by at most 0.03."], "outcome": "The top is a saddle that was converged on DFT's forces, with a negative curvature along its mode. DFT relaxations from its two sides gave the structures before and after it. Those could stop at 0.05 eV/Å, so either may be a shelf and no true minimum.", "top_above_the_reactants_eV": {"rev-vdW-DF2": 0.34, "r²SCAN+rVV10": 0.39, "optB88-vdW": 0.38, "RPBE": 0.21, "range": "0.18 eV, 55% of their mean size (0.05 eV without RPBE)"}, "top_above_the_free_molecule_eV": {"rev-vdW-DF2": -1.85, "r²SCAN+rVV10": -1.84, "optB88-vdW": -1.92, "RPBE": 0.11, "range": "2.03 eV, 142% of their mean size (0.08 eV without RPBE)", "signs": "differ, but only by RPBE's"}, "reaction_energy_eV": {"rev-vdW-DF2": -0.81, "r²SCAN+rVV10": -0.8, "optB88-vdW": -0.72, "RPBE": -1.14, "range": "0.42 eV, 48% of their mean size (0.09 eV without RPBE)", "signs": "agree"}, "rates": {"about": "By transition-state theory, at kT/h over the highest in free energy of the top and the two sides, with no tunnelling, diffusion or count of equivalent paths. Where two fragments meet, a constant is per site, and is to be multiplied by both coverages. The adsorbate's atoms vibrate harmonically on a rigid slab, with imaginary modes and those under 50 cm⁻¹ raised to that, which understates the entropy of what is loosely bound.", "°C": [200, 300, 400], "forward": {"rev-vdW-DF2_zero_point_change_to_the_top_eV": -0.05, "rev-vdW-DF2_prefactor_over_the_top_at_300_°C_per_s": "4.7e+13", "log10_rate_constant_per_s": {"rev-vdW-DF2": [10.6, 11.2, 11.6], "r²SCAN+rVV10": [10.0, 10.7, 11.2], "optB88-vdW": [10.1, 10.8, 11.3], "RPBE": [11.9, 12.3, 12.6], "range": [1.9, 1.6, 1.4], "range_without_RPBE": [0.6, 0.5, 0.4]}}, "backward": {"rev-vdW-DF2_zero_point_change_to_the_top_eV": -0.04, "rev-vdW-DF2_prefactor_over_the_top_at_300_°C_per_s": "1.7e+12", "log10_rate_constant_per_s": {"rev-vdW-DF2": [0.4, 2.4, 3.9], "r²SCAN+rVV10": [0.0, 2.2, 3.7], "optB88-vdW": [0.9, 2.9, 4.3], "RPBE": [-1.8, 0.7, 2.4], "range": [2.7, 2.2, 1.9], "range_without_RPBE": [0.9, 0.7, 0.6]}}, "from_the_gas": {"about": "Of an ideal gas that is trapped at every collision, and then either leaves or takes this step, on 15 sites a nm².", "collisions_per_site_and_s_at_10_Pa": [5800.0, 5300.0, 4900.0], "log10_chance_per_collision": {"rev-vdW-DF2": [0.0, 0.0, 0.0], "r²SCAN+rVV10": [0.0, 0.0, 0.0], "optB88-vdW": [0.0, 0.0, 0.0], "RPBE": [-8.6, -8.3, -8.0], "range": [8.6, 8.3, 8.0], "range_without_RPBE": [0.0, 0.0, 0.0]}}}, "in_rev-vdW-DF2": {"apart": {"Al(N(CH3)2)2(MeCp)*": "Al to 2 Al and 1 Sc; N to 1 Al; N to 1 Sc", "Al(N(CH3)2)2*": "Al to 2 Al and 1 Sc; N to 1 Sc", "(MeCp)*": "C to 1 Sc (×5)"}, "along_the_path": {"before": {"eV_against_the_top_on_the_structures_mesh": -0.05, "parting_Al1–C9_Å": 2.18, "bonded": "Al to 2 Al and 1 Sc; C to 1 Sc; N to 1 Sc"}, "top": {"eV_against_the_top_on_the_structures_mesh": 0.0, "parting_Al1–C9_Å": 2.66, "bonded": "Al to 1 Al and 1 Sc; C to 1 Sc; N to 1 Sc"}, "after": {"eV_against_the_top_on_the_structures_mesh": -1.08, "parting_Al1–C9_Å": 4.78, "bonded": "Al to 2 Al and 1 Sc; C to 1 Sc (×5); N to 1 Sc"}}, "at_the_top": {"bonds_to_the_slab_Å": {"Al1–Al(s)": [2.59], "Al1–Sc(s)": [2.89], "C13–Sc(s)": [2.45], "N19–Sc(s)": [2.39]}, "own_bonds_Å": {"C2–C6": 1.5, "C6–C7": 1.42, "C7–C9": 1.41, "C9–C11": 1.44, "C6–C13": 1.42, "C11–C13": 1.42, "Al1–N19": 1.91, "C15–N19": 1.47, "N19–C20": 1.48, "Al1–N28": 1.8, "C24–N28": 1.45, "N28–C29": 1.45}, "bader_charge_e": -0.94, "bader_charges_e": {"Al1": 1.34, "C2": 0.02, "C6": -0.05, "C7": -0.07, "C9": -0.21, "C11": -0.19, "C13": -0.23, "C15": 0.31, "N19": -1.39, "C20": 0.29, "C24": 0.35, "N28": -1.4, "C29": 0.35}, "work_function_eV": {"clean": 4.43, "with_it": 4.05}, "d_band_centre_of_the_bonded_atoms_when_clean_eV": 1.96, "largest_move_of_a_slab_atom_Å": 0.21, "wavenumbers_cm-1": "66i 40 53 59 72 80 96 98 107 130 135 141 162 185 188 189 194 226 234 254 273 279 297 308 334 361 374 419 529 570 581 619 627 678 726 757 790 844 900 921 957 970 1002 1005 1019 1020 1031 1050 1074 1076 1089 1120 1123 1155 1199 1203 1223 1250 1318 1329 1357 1382 1384 1388 1407 1410 1413 1416 1419 1423 1430 1437 1438 1446 1452 1463 1465 2826 2849 2854 2871 2874 2880 2911 2917 2919 2934 2960 2987 2988 2991 2999 3021 3069 3093 3131", "structure_Å": "Al1 0.00 0.00 2.22; C2 5.49 1.03 3.21; H3 5.67 0.02 2.80; H4 5.61 0.95 4.31; H5 6.28 1.69 2.84; C6 4.13 1.55 2.88; C7 2.91 0.89 3.19; H8 2.84 -0.12 3.59; C9 1.84 1.77 2.97; H10 0.86 1.72 3.45; C11 2.38 3.01 2.47; H12 1.84 3.96 2.47; C13 3.79 2.87 2.46; H14 4.51 3.69 2.36; C15 -1.52 2.42 3.03; H16 -2.47 2.96 2.84; H17 -1.39 2.35 4.13; H18 -0.71 3.03 2.61; N19 -1.56 1.08 2.42; C20 -2.67 0.33 3.05; H21 -2.57 0.34 4.15; H22 -3.64 0.80 2.79; H23 -2.69 -0.71 2.71; C24 0.06 -0.64 5.00; H25 1.00 -0.52 5.58; H26 -0.57 -1.36 5.55; H27 -0.46 0.33 5.02; N28 0.32 -1.07 3.64; C29 1.05 -2.32 3.61; H30 0.47 -3.14 4.08; H31 1.26 -2.63 2.57; H32 2.02 -2.25 4.15; Sc(s) -1.54 1.07 0.02; Al(s) 0.69 -0.87 -0.12; Sc(s) 3.94 2.96 0.01"}}, "notes": ["Whatever has over nine atoms other than H is in a wider cell than the rest. Each energy is taken against its own cell's clean slab.", "No barrier was sought between the gas and its adsorbed state."], "run_times": ["a search for a fragment's poses with the learned potential PET-MAD (144 atoms): 1,345 s on 16 vCPUs (AMD EPYC).", "a search for a step's saddles with the learned potential PET-MAD (144 atoms): 2,310 s on 16 vCPUs (AMD EPYC).", "rev-vdW-DF2 search for a saddle and its ends in our DFT code, with the learned potential PET-MAD choosing the steps, 2 runs (144 atoms): 735 to 3,388 s each on 16 vCPUs (AMD EPYC, Intel Xeon).", "rev-vdW-DF2 relaxation of a slab in our DFT code (112 atoms): 53 s on 16 vCPUs (AMD EPYC).", "rev-vdW-DF2 single point on a slab in our DFT code, with a search for lower electronic states, 3 runs (112 to 144 atoms): 30 to 324 s each on 16 vCPUs (AMD EPYC).", "r²SCAN+rVV10 single point on a slab in our DFT code, with a search for lower electronic states, 2 runs (112 to 144 atoms): 126 to 137 s each on 16 vCPUs (AMD EPYC).", "optB88-vdW single point on a slab in our DFT code, with a search for lower electronic states, 2 runs (112 to 144 atoms): 43 to 99 s each on 16 vCPUs (AMD EPYC, Intel Xeon).", "RPBE single point on a slab in our DFT code, with a search for lower electronic states, 2 runs (112 to 144 atoms): 31 to 73 s each on 16 vCPUs (AMD EPYC, Intel Xeon).", "searches for saddles and their ends with a learned potential, and not DFT (144 atoms): 42 s on one shared H100.", "rev-vdW-DF2 force constants of an adsorbate by finite differences in our DFT code, 6 runs (144 atoms): 799 to 2,114 s each on 16 vCPUs (AMD EPYC, Intel Xeon)."]}